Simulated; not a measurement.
{"material": "amorphous In₅₇Ga₄₃ oxide", "nominal_atomic_percent": {"Ga": 17.2, "In": 22.8, "O": 60.0}, "how_its_cells_were_made": "The learned potential PET-MAD-S 1.6 cooled 6 melts of about 100 atoms (starting temperature 3200 to 3400 K) at 70 to 75 K/ps, with its pressure corrected to DFT's, to 45% of their starting temperature, and then to 300 K in a few ps. VASP, in r²SCAN+rVV10 without spin, then relaxed each glass's atoms and volume at 0 K. Springs kept the hot anions from pairing. So fast a quench leaves more disorder than a real glass has, and the composition may really crystallise or unmix.", "cell": "Number 3 of 6. One cell's values scatter about the glass's.", "atoms_in_the_cell": {"Ga": 17, "In": 23, "O": 60}, "structure": {"method": "A learned potential's quench, last relaxed in r²SCAN+rVV10 by our DFT code.", "cubic_cell_side_angstrom": 10.823, "positions_angstrom": {"Ga": [[3.89, 8.96, 0.12], [4.58, 1.02, 10.03], [2.72, 0.35, 1.88], [3.53, 8.06, 5.99], [0.66, 0.05, 5.42], [5.72, 1.09, 2.02], [3.57, 0.44, 7.18], [0.78, 7.7, 0.18], [8.61, 5.1, 5.39], [0.37, 4.14, 6.22], [6.33, 3.39, 4.06], [3.76, 6.09, 0.19], [1.84, 8.4, 3.26], [8.99, 6.12, 0.35], [5.04, 9.02, 3.02], [8.37, 3.08, 1.54], [7.77, 0.64, 10.27]], "In": [[0.69, 4.23, 10.63], [6.67, 6.18, 2.51], [8.79, 3.34, 8.65], [6.1, 2.03, 7.06], [0.08, 0.28, 0.01], [0.05, 7.58, 5.6], [2.22, 6.05, 7.85], [1.05, 1.86, 8.29], [9.58, 6.69, 8.47], [10.75, 2.0, 3.11], [0.31, 5.1, 2.9], [6.11, 5.82, 8.02], [3.75, 3.69, 9.14], [7.51, 8.23, 5.21], [9.32, 9.0, 1.99], [8.89, 10.57, 7.48], [3.13, 5.56, 4.53], [0.89, 9.16, 8.32], [3.07, 2.58, 4.62], [3.98, 3.66, 1.77], [7.92, 0.46, 4.41], [5.95, 9.37, 7.81], [6.91, 8.32, 10.56]], "O": [[0.11, 5.98, 1.0], [5.24, 0.5, 8.33], [8.32, 2.4, 10.64], [0.12, 5.85, 6.9], [8.66, 9.42, 3.85], [5.34, 8.55, 1.25], [3.21, 9.65, 2.74], [9.87, 8.52, 7.31], [4.19, 5.84, 9.21], [2.77, 7.56, 0.6], [6.07, 7.71, 3.82], [4.99, 8.57, 9.5], [7.94, 7.5, 1.44], [3.86, 6.28, 6.46], [1.29, 9.47, 10.3], [4.24, 9.6, 6.56], [7.48, 6.54, 9.54], [3.89, 1.64, 2.53], [7.2, 4.98, 4.21], [0.51, 8.49, 1.92], [0.99, 7.04, 9.2], [4.27, 1.62, 5.98], [1.87, 8.01, 6.83], [10.37, 3.5, 1.75], [8.74, 1.74, 2.9], [6.11, 0.49, 0.31], [10.4, 2.9, 7.3], [1.18, 6.62, 4.01], [2.16, 4.1, 5.85], [3.09, 1.6, 8.67], [7.83, 1.54, 8.23], [4.92, 5.56, 1.53], [8.99, 10.59, 0.67], [10.51, 0.15, 8.71], [8.16, 4.94, 7.21], [7.23, 10.14, 6.21], [9.03, 6.84, 4.95], [3.48, 10.75, 0.22], [7.6, 9.85, 9.22], [7.06, 2.23, 5.24], [1.32, 1.5, 4.51], [8.06, 4.92, 1.45], [2.21, 4.08, 3.1], [0.86, 9.27, 4.6], [6.02, 10.64, 3.29], [0.55, 2.21, 10.26], [1.7, 0.1, 6.99], [10.12, 4.19, 4.66], [6.42, 2.79, 2.28], [9.68, 7.75, 10.42], [3.46, 7.69, 4.15], [0.96, 0.65, 1.88], [4.6, 2.71, 10.75], [9.67, 4.91, 9.72], [5.53, 3.8, 7.95], [2.69, 4.58, 0.34], [6.52, 7.54, 6.95], [4.59, 3.99, 4.05], [9.74, 0.49, 5.67], [1.77, 4.13, 8.63]]}}, "density": {"method": "The volume that VASP's r²SCAN+rVV10 gave after the learned potential's quench.", "known_error": "It was 4% from the measured density (root mean square) in 45 oxide glasses and dense films.", "g_per_cm3": 6.27}, "thermal_conductivity": {"method": "Calculated by the harmonic theory of Allen and Feldman, in r²SCAN+rVV10 without spin, by our plane-wave PAW DFT code. That relaxed the cell's atoms again at its volume, to 0.003 eV/Å, and found its force constants by perturbation theory, at 500 eV and Γ. They were interpolated to 4×4×4 wavevectors, with the long-ranged forces of the Born charges. A mode's diffusivity sums its couplings to the others by the heat flux, and we gave that sum's delta function a Gaussian's standard deviation of 1 meV, which is four spacings of the lower half of the modes. The modes have Bose–Einstein statistics, and the structure is frozen at every temperature. Anharmonicity, the long free paths of sound waves, any electrons' heat and a film's interfaces are left out.", "known_error": "It usually reads low, and it failed its check on films. For about 55 bulk oxide glasses at room temperature, it gave a median 0.8 of the measured value, and 0.65 to 1.1 for eight in ten. About a quarter of those were measured as diffusivities, which we multiplied by our own heat capacities. For 19 oxide and nitride films the median was 0.8 too, but that range was 0.5 to 1.6, and it predicted the changes between one laboratory's films no better than assuming none. In–Zn and In–Ga–Zn oxides read 0.45 to 0.75, and no oxide of Hf or Zr could be checked. Other temperatures are nearly unchecked, and the cold values can be much lower still, as Si₃N₄'s was at 100 K.", "at_300_k_w_per_m_k": 0.805, "along_x_y_and_z_at_300_k_w_per_m_k": [0.79, 0.867, 0.758], "by_temperature_w_per_m_k": {"100 K": 0.457, "150 K": 0.601, "200 K": 0.696, "250 K": 0.76, "300 K": 0.805, "400 K": 0.859, "500 K": 0.888, "600 K": 0.906}}, "dielectric_response": {"method": "Perturbation theory in r²SCAN+rVV10 by our DFT code, on a shifted 2×2×2 mesh, with the ions' part from the harmonic modes at Γ. One soft mode can dominate that part in a cell.", "known_error": "These weren't themselves checked against measurements. In 356 oxide cells both constants were a median 2% above those of a method in VASP, whose static constant erred by about 25% against measured oxides. That one was 1.6 to 1.8 times too high for five of nine films with much La or Zr, and only 0.4 to 0.6 of the four highest measured constants, those of Nb₂O₅, SrTa₂O₆, LaLuO₃ and a bismuth borate.", "electronic_dielectric_constant": 4.12, "static_dielectric_constant": 14.5, "mean_born_charges_e": {"Ga": 2.98, "In": 3.25, "O": -2.09}}, "run_times": ["r²SCAN+rVV10 relaxation, perturbation theory with a field and Allen–Feldman sums in our DFT code (100 atoms): 760 s on 16 vCPUs (AMD EPYC)."]}